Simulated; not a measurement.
{"formula": "Zn4TeSe3", "space_group": "R3m", "property": "point defect", "of": {"defect": "Dy on Zn's site", "site": ["Zn", "3a", 0, 0, 0.7469]}, "method": {"name": "HSE06 supercell at one k-point, with the atoms held where r²SCAN+rVV10 left them after a search in PBEsol, and corrected for its size, with the 4f electrons of Dy held in the core, as many as Dy³⁺ has", "program": "VASP 6.6.1, with our DFT code for the band gap and the permittivities, and pydefect 0.10.1 for the correction", "known_error": "This sort of defect wasn't checked systematically, but donors' levels deeper than 0.1 eV were 0.3 eV from measured ones on average, and anion vacancies' 0.5 eV; any level at which the 4f shell of Dy gains or loses an electron is missing, and so is any charge that needs one."}, "notes": ["Charges from +1 to −1 were calculated, in a supercell of 56 atoms whose images lie 10.8 Å apart. There, at one mean-value k-point, away from Γ, VASP relaxed twelve defect structures with PBEsol, and then, with r²SCAN+rVV10, the best at each charge that the defect held. A relaxation stops, often at its first step in the second functional, once it is predicted to gain under 4 meV more in the first or 8 meV in the second, and that gain is counted. One that runs out of steps may have up to 50 meV left. The size correction (after Kumagai and Oba) uses a static permittivity of 9.6 to 9.8 by axis. Of three sites it is on the one that is lowest at a charge of +1, by 0.02 and 0.71 eV in PBEsol. Its other charges were started only there, and on another site its levels may differ. Of the four sites that Zn has, only three were calculated.", "The 4f electrons of Dy are held in the core, so any band edge, level or trapping that they would bring is left out.", "Only the nearest neighbours are listed, so longer bonds may be left out.", "A shallow level's depth isn't the hybrid's own, since the model takes its mass and permittivity from the study in r²SCAN.", "The remaining notes are on the crystal's structure and ground state.", "Without spin–orbit coupling, a narrow gap in r²SCAN+rVV10 of a compound of Sb, Te, Hg or Tl can be too wide as well as too narrow.", "With spin–orbit coupling a gap in r²SCAN+rVV10 is usually too narrow, so it needn't be nearer the real one than the gap without."], "values": {"host_band_gap_eV": 1.52, "stable_charges": [1, 0], "transition_levels": [{"charges": "+1/0", "above_valence_band_eV": 1.5, "below_conduction_band_eV": 0.02, "kind": "shallow donor"}]}, "structure": {"cell": {"a": 4.07, "c": 39.843}, "sites": [["Zn", "3a", 0, 0, 0], ["Zn", "3a", 0, 0, 0.2418], ["Zn", "3a", 0, 0, 0.4943], ["Zn", "3a", 0, 0, 0.7469], ["Te", "3a", 0, 0, 0.3077], ["Se", "3a", 0, 0, 0.061], ["Se", "3a", 0, 0, 0.5557], ["Se", "3a", 0, 0, 0.8083]], "relaxed_in": "r²SCAN+rVV10", "starting_structure": "a calculated one from the Alexandria database"}, "ground_state": {"method": "r²SCAN+rVV10", "program": "our DFT code", "energy_above_hull_meV_per_atom": 23, "magnetic_order": "none"}, "notes_on_the_results": {"notes": ["VASP then ran HSE06 on two of the defect's structures and on the perfect cell, with the atoms held. Those are the states that were stable in r²SCAN or might become so, and the hybrid hasn't tested any other charge. The valence-band top is the perfect cell's highest level, moved by r²SCAN's step from its k-point to the true top, and the gap of 1.5 eV is HSE06's by our DFT code. These values leave out spin–orbit coupling, which narrows the ground state's gap by 0.27 eV.", "As the Fermi level rises through the gap, the defect's charge goes from +1 to 0. (+1/0) is shallow: no deeper state of its electron was found, and a hydrogen-like model with a calculated band mass of 0.14 free-electron masses binds it by roughly 0.02 eV. No negative state was found to be stable in the gap.", "Counting from the valence-band top, the study from r²SCAN+rVV10's energies, in the same gap, has (+1/0) shallow, about 0.02 eV from the conduction-band bottom by a hydrogen-like model.", "At a charge of +1, it has 4 Se at 2.70 Å, where Zn had 4 Se at 2.47 Å."]}, "run_times": {"this_property": ["Our DFT code, r²SCAN single point, 2 runs (8 atoms): 8 s (64 k-points) and 9 s (256 k-points) on 4 vCPUs.", "Our DFT code, r²SCAN single point with band energies, 3 runs (8 atoms): from 7 s (64 k-points, bands at 3 k-points) to 22 s (64 k-points, bands at 48 k-points) on 4 vCPUs, summing to 36 s.", "Our DFT code, HSE06 single point (8 atoms, 100 k-points): 50 s on 16 vCPUs (AMD EPYC).", "Our DFT code, r²SCAN DFPT Γ-point phonons, permittivity and Born charges with their ground state (8 atoms, 128 k-points, 432-point k-mesh for the density and further k-points of its own for the field's response): 63 s on 16 vCPUs (AMD EPYC).", "pydefect, finite-size charge corrections, 14 runs: 2 to 4 s each on 4 vCPUs (AMD EPYC), summing to 42 s.", "Its runs, timed or not, include those on the perfect crystal, and the semilocal search for the defect's structures."]}}